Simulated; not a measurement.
{"formula": "BaZrSe3", "space_group": "Pnma", "property": "orbital make-up of the electronic states", "method": {"name": "r²SCAN+rVV10, with Löwdin's projections of the states", "program": "our DFT code", "known_error": "In our tests on 61 crystals, our DFT code and VASP agreed within 0.05 eV on a centre and 1 point on a share nine times in ten, but another choice of orbitals often changes a share by 10 to 60% of itself, and typically moves a centre by 0.1 eV, or by 0.3 for an early metal's d and 0.7 for a metal's p."}, "notes": ["Our DFT code projects the states on free atoms' orbitals, made orthogonal by Löwdin's method, and our own script averages over energy, so counts and shares are approximate.", "A shell's centre is the mean energy of the middle 80% of its filled states, over all its element's atoms, and its marks are the means around their 10% and 90% points. Its count includes its share of the bonds, so a formally empty shell has one too.", "Energies are from the valence-band top, and states are counted down to −17 eV. A shell may have gaps between its marks, so its centre is a mean and needn't be a level. Weight in a distant band can pull a mark far out, and the centre too.", "The shares of the highest filled and the lowest empty state are means over any states that are degenerate with them. Those within 0.3 eV can differ, since a flatter band nearby can outweigh that state.", "The rest of the states lies in shells that aren't named, such as most elements' outer s, or in no orbital, as between the atoms. Most metals' empty p shells aren't projected on, so their neighbours' counts and shares take in part of that weight.", "The empty d shell of Ba is projected on for the shares, and not for the counts.", "The d shell of Ba is wide enough to take in part of the neighbours' states, so its weight in the filled states can be too high.", "These states are calculated without spin–orbit coupling, which would split Ba 5p and Se 4p."], "caution": "The crystal's structure or ground state is in some doubt; see the notes after the results.", "structure": {"cell": {"a": 7.475, "b": 10.418, "c": 7.222}, "sites": [["Ba", "4c", 0.0668, 0.25, 0.482], ["Zr", "4a", 0, 0, 0], ["Se", "4c", 0.4959, 0.25, 0.5732], ["Se", "8d", 0.2018, 0.5374, 0.6998]], "relaxed_in": "r²SCAN+rVV10", "starting_structure": "a calculated one from the Open Quantum Materials Database"}, "values": {"filled_shells": {"Ba 5p": {"electrons_per_atom": 6.0, "centre_eV": -12.3, "lower_mark_eV": -13.0, "upper_mark_eV": -11.5}, "Zr 4d": {"electrons_per_atom": 2.7, "centre_eV": null, "lower_mark_eV": null, "upper_mark_eV": -1.1}, "Se 4p": {"electrons_per_atom": 4.9, "centre_eV": -1.94, "lower_mark_eV": -3.5, "upper_mark_eV": -0.5}}, "shares_within_0.3_eV_of_the_valence_band_top_percent": {"Se 4p": 91, "Ba 5d": 4, "Zr 4d": 3, "the rest": 3}, "shares_within_0.3_eV_of_the_conduction_band_bottom_percent": {"Zr 4d": 86, "Se 4p": 7, "Ba 5d": 3, "the rest": 3}, "shares_of_the_highest_filled_state_percent": {"Se 4p": 97, "Ba 5d": 1, "the rest": 2}, "shares_of_the_lowest_empty_state_percent": {"Zr 4d": 91, "Ba 5d": 6, "the rest": 3}}, "ground_state": {"method": "r²SCAN+rVV10", "program": "our DFT code", "energy_above_hull_meV_per_atom": 27, "magnetic_order": "none"}, "notes_on_the_results": {"notes": ["Part of Zr 4d lies far down, among the s bands, which pull its lower mark down to −8.8 eV, and can pull its centre too, which comes out at −2.93 eV, so neither is given as a value.", "The highest energy at which Ba 5p holds most of the states is −12.17 eV, with no empty range between that and the next filled states.", "The remaining notes are on the crystal's structure and ground state.", "The crystal lies 27 meV per atom above another structure of this formula, one from the Materials Project in space group Pnma too but with its atoms arranged differently.", "At its size, the gap in r²SCAN+rVV10 is typically 20 to 40% too narrow, by our tests, and can be under half the real one."]}, "run_times": {"this_property": ["Our DFT code, r²SCAN+rVV10 single point with density of states, 2 runs (20 atoms, 48 k-points, 384-point k-mesh for the density of states): 90 s to 1.9 min each on 16 vCPUs.", "Of these, the runs added for the analysis of the shells (methods run: r²SCAN+rVV10) used 24 vCPU-minutes.", "Of these, the runs added for the analysis of the band edges (methods run: r²SCAN+rVV10) used 31 vCPU-minutes.", "A calculation may also rest on runs that weren't added for it."]}}